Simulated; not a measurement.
{"formula": "Er2SiO5", "space_group": "C2/c", "property": "effective masses", "method": {"name": "r²SCAN without spin–orbit coupling or phonons, as the bare bands' conductivity masses, averaged over each edge's carriers at 300 K", "program": "Our DFT code and BoltzTraP2 26.3.1"}, "notes": ["A carrier's mass is the harmonic mean over directions.", "The distance to the next band is the least at one k-point, among the states within 0.1 eV of the edge.", "Real 4f levels, which are left out, can lie within the gap, and then take the place of a band edge.", "Values are capped at 50 mₑ. A heavier mass is only rough, and the interpolation's noise can make it far too light.", "The remaining notes are on the crystal's structure and ground state.", "Er is calculated as trivalent, with its 4f electrons held in the core, so their moment and levels are left out. Its PAW file is pslibrary's, regenerated with an added f projector that was set by agreement with VASP.", "The gap in r²SCAN is usually too narrow, but the 4f levels that are left out, above all Pr's and Tb's, can really lie inside a wide gap, and make the real one narrower still."], "caution": "Some of these results are doubtful; see the notes after them.", "structure": {"cell": {"a": 14.332, "b": 6.659, "c": 10.281, "beta": 122.24}, "sites": [["Er", "8f", 0.0365, 0.244, 0.465], ["Er", "8f", 0.1405, 0.1255, 0.835], ["Si", "8f", 0.1819, 0.4083, 0.3079], ["O", "8f", 0.0182, 0.0968, 0.8983], ["O", "8f", 0.0888, 0.4982, 0.1404], ["O", "8f", 0.1188, 0.2102, 0.3206], ["O", "8f", 0.2012, 0.4318, 0.9396], ["O", "8f", 0.2025, 0.1478, 0.675]], "relaxed_in": "r²SCAN", "starting_structure": "a calculated one from the Materials Project"}, "values": {"electron_mass_mₑ": 0.52, "electron_masses_by_direction_mₑ": {"at 13° from c": 0.5, "across that direction": 0.53}, "electron_density_of_states_mass_mₑ": 0.51, "effective_density_of_conduction_states_at_300_K_per_cm3": 9.1e+18, "conduction_bottom_at": "Γ", "distance_to_the_next_conduction_band_eV": 0.66, "hole_mass_mₑ": 3.7, "hole_masses_by_direction_mₑ": {"along c": 1.4, "along b": 18, "normal to the bc plane": "over 50"}, "hole_density_of_states_mass_mₑ": 7.3, "effective_density_of_valence_states_at_300_K_per_cm3": 5e+20, "valence_top_at": "Γ", "distance_to_the_next_valence_band_eV": 0.08}, "ground_state": {"method": "r²SCAN", "program": "our DFT code", "energy_above_hull_meV_per_atom": 0, "magnetic_order_without_4f_moments": "none"}, "notes_on_the_results": {"notes": ["Holes, whose edge lies at Γ: 1.36 mₑ along c, 18.5 along b and 63 normal to the bc plane, with a harmonic mean of 3.73. Their density-of-states mass, with all bands and valleys, is 7.33 mₑ. At the edge's own wavevector, the next band lies 0.19 eV lower. Among the states within 0.1 eV of the edge, that vertical distance falls to about 0.08 eV."], "on_the_method": {"known_error": "We have no test on bands as narrow as its holes', whose masses depend strongly on the functional, and whose real carriers often hop as small polarons."}}, "run_times": {"this_property": ["Our DFT code, r²SCAN single point with band energies, 5 runs (32 atoms, 30 k-points): from 15 s (bands at 50 k-points) to 58 s (bands at 320 k-points) on 16 vCPUs (AMD EPYC), summing to 3.0 min.", "BoltzTraP2, band interpolation and Boltzmann transport (32 atoms, 9 bands, 473 irreducible k-points): 8 s on 4 vCPUs (AMD EPYC).", "Together these used 49 vCPU-minutes."]}}